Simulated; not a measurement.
{"material": "amorphous Y₀.₆Er₀.₄O₁.₅ on SiGe", "family": "amorphous insulators on silicon, germanium and other cubic channels", "design": {"channel": "SiGe", "host": "Y", "guest": "Er", "share": 0.4, "nitrogen": 0}, "what": "one periodic stack of amorphous Y₀.₆Er₀.₄O₁.₅ and SiGe(001), with two interfaces", "formula": "Er18Y28Ge44O85Si44", "method": "A stack is periodic, with two abrupt interfaces on SiGe(001), and has no native oxide, interlayer, hydrogen or fixed charge. The insulator has just enough extra anions to take the electrons of the faces' cut bonds. The channel is an unstrained, ordered cell of eight atoms, and not a random alloy. The insulator was melted and quenched between the faces by the learned potential PET-MAD, with every mass set to 25 u, under restraints that keep the channel whole, its back bonds free of anions, the anions apart and the film unpolarised. Then r²SCAN relaxed it for up to about eight steps at one k-point, with the channel's inner planes held, and lined up the two sides by the potentials at their atoms. The insulator's edges are medians over 6 cells of the glass alone, which PET-MAD quenched and r²SCAN relaxed. They are from PBE0 with 1/ε∞ of exact exchange, in one snapshot of PET-MAD's zero-point and 300 K vibrations. The channel's edges are HSE06's at r²SCAN's lattice, with the valence edge raised as spin–orbit coupling raises r²SCAN's. The code is our DFT code, but for the channel's lattice and spin–orbit shift and the glass's ε∞, which are VASP's.", "check_against_measurements": {"summary": "This method failed its check, against internal photoemission from one group on 12 channels and photoemission from seven groups on silicon. Between channels, a change in the insulator's conduction edge over the channel's valence edge was 0.68 eV off (root mean square), where 0.5 was allowed and predicting no change gives 0.70. A change of insulator was 0.69 eV off for electrons, against 0.64, and 0.87 for holes, against 0.92. Without silica, both were about twice as far off as predicting no change. Against internal photoemission, the conduction edges of insulators other than silica lay 0.5 eV too low on silicon, on average, and 0.5 eV too high on germanium. Barriers for holes were 0.7 eV too high on average, and Al₂O₃'s and HfO₂'s on silicon 0.9 to 2.3 eV too high. Nine of the alloy channels weren't compared, SiGe among them. The channel's gap, which the barrier for electrons subtracts, is unchecked, as are the density, the permittivity and the bonds.", "properties": {}}, "known_limit": "Where our DFT code holds a lanthanide's 4f shell in the core, it uses pslibrary's PAW files with an added f projector. That projector was set by agreement with VASP, so a repeat in VASP isn't wholly independent.", "caveats": ["The potential feels no long-range field, and it sets where the ions near the interface end up, and so the interface's dipole. Melting eight pairs again in r²SCAN moved their mean barriers by up to 0.7 eV, and the standard errors leave that out.", "A stack has a gap if r²SCAN gives it over 0.3 eV at its one k-point. The others are averaged in, and the mean is unsound if they are the majority.", "The learned potential treated Er as Y. DFT has Er with its 4f shell in the core, so the edges leave out any 4f levels.", "By our own rule, a cell is partly crystallised if its cations' strongest Bragg peak is over half a perfect crystal's. Glassy ones have 0.15 to 0.4 of it, and some lie between.", "The hybrid's gaps of these glasses can miss those of real films by about 2 eV either way. Silica's is 9.9 eV against a measured 8.9 (Afanas'ev and Stesmans, 2000)."], "this_stack": {"electron_barrier_ev": 1.941, "hole_barrier_ev": 2.786, "r2scan_gap_at_one_k_point_ev": 1.166}, "mean_of_all_stacks": {"electron_barrier_ev": 1.859, "hole_barrier_ev": 2.867, "percent_with_a_gap": 100.0}, "partly_crystallised": false, "strongest_bragg_peak_of_the_cations": 0.294, "mean_atom_of_the_channel_faces": {"bonds_to_insulator_anions": 2.062, "bonds_to_insulator_cations": 0.0, "bonds_along_the_face": 0.0, "share_with_under_four_bonds": 0.0}, "largest_force_left_ev_angstrom": 0.032, "quench_ps": 14.1, "structure_from_learned_potential": {"lattice_angstrom": [[11.106, 0.0, 0.0], [0.0, 11.106, 0.0], [0.0, 0.0, 31.941]], "sites_fractional": [["Si", 0.037, 0.0162, 0.4421], ["Ge", 0.2311, 0.2462, 0.4329], ["Si", 0.019, 0.4915, 0.4375], ["Ge", 0.2295, 0.7061, 0.4355], ["Si", 0.5148, 0.0024, 0.4292], ["Ge", 0.7337, 0.2209, 0.43], ["Si", 0.5426, 0.5106, 0.4352], ["Ge", 0.7359, 0.7479, 0.4325], ["Si", 0.1138, 0.3706, 0.3874], ["Ge", 0.3788, 0.1279, 0.3924], ["Si", 0.1251, 0.8697, 0.3962], ["Ge", 0.3852, 0.6093, 0.3932], ["Si", 0.6266, 0.3711, 0.3892], ["Ge", 0.8907, 0.1106, 0.3929], ["Si", 0.6177, 0.87, 0.3856], ["Ge", 0.8866, 0.621, 0.3961], ["Si", 0.9973, 0.243, 0.3467], ["Ge", 0.2476, 0.9981, 0.3502], ["Si", 0.0031, 0.7495, 0.3502], ["Ge", 0.2476, 0.4965, 0.3478], ["Si", 0.5008, 0.2493, 0.3475], ["Ge", 0.7501, 0.9986, 0.3472], ["Si", 0.4958, 0.7414, 0.3468], ["Ge", 0.7536, 0.5035, 0.349], ["Si", 0.1223, 0.125, 0.3042], ["Ge", 0.3778, 0.375, 0.3042], ["Si", 0.1223, 0.625, 0.3042], ["Ge", 0.3778, 0.875, 0.3042], ["Si", 0.6223, 0.125, 0.3042], ["Ge", 0.8778, 0.375, 0.3042], ["Si", 0.6223, 0.625, 0.3042], ["Ge", 0.8778, 0.875, 0.3042], ["Si", 0.0027, 0.0, 0.2608], ["Ge", 0.2472, 0.25, 0.2608], ["Si", 0.0027, 0.5, 0.2608], ["Ge", 0.2472, 0.75, 0.2608], ["Si", 0.5027, 0.0, 0.2608], ["Ge", 0.7472, 0.25, 0.2608], ["Si", 0.5027, 0.5, 0.2608], ["Ge", 0.7472, 0.75, 0.2608], ["Si", 0.1223, 0.375, 0.2173], ["Ge", 0.3778, 0.125, 0.2173], ["Si", 0.1223, 0.875, 0.2173], ["Ge", 0.3778, 0.625, 0.2173], ["Si", 0.6223, 0.375, 0.2173], ["Ge", 0.8778, 0.125, 0.2173], ["Si", 0.6223, 0.875, 0.2173], ["Ge", 0.8778, 0.625, 0.2173], ["Si", 0.0027, 0.25, 0.1739], ["Ge", 0.2472, 0.0, 0.1739], ["Si", 0.0027, 0.75, 0.1739], ["Ge", 0.2472, 0.5, 0.1739], ["Si", 0.5027, 0.25, 0.1739], ["Ge", 0.7472, 0.0, 0.1739], ["Si", 0.5027, 0.75, 0.1739], ["Ge", 0.7472, 0.5, 0.1739], ["Si", 0.1223, 0.125, 0.1304], ["Ge", 0.3778, 0.375, 0.1304], ["Si", 0.1223, 0.625, 0.1304], ["Ge", 0.3778, 0.875, 0.1304], ["Si", 0.6223, 0.125, 0.1304], ["Ge", 0.8778, 0.375, 0.1304], ["Si", 0.6223, 0.625, 0.1304], ["Ge", 0.8778, 0.875, 0.1304], ["Si", 0.0034, 0.0036, 0.0871], ["Ge", 0.247, 0.2536, 0.0868], ["Si", 0.9983, 0.5063, 0.085], ["Ge", 0.2506, 0.7478, 0.0843], ["Si", 0.5055, 0.0, 0.0844], ["Ge", 0.7421, 0.2549, 0.0852], ["Si", 0.4972, 0.5068, 0.0873], ["Ge", 0.7419, 0.7524, 0.0845], ["Si", 0.1214, 0.3819, 0.0431], ["Ge", 0.3957, 0.1452, 0.0434], ["Si", 0.1283, 0.8859, 0.0428], ["Ge", 0.3972, 0.6409, 0.0393], ["Si", 0.6161, 0.3891, 0.0424], ["Ge", 0.8798, 0.1313, 0.0444], ["Si", 0.6145, 0.8697, 0.0367], ["Ge", 0.8771, 0.6359, 0.039], ["Si", 0.0125, 0.2458, 0.0009], ["Ge", 0.2441, 0.0442, 0.0033], ["Si", 0.9913, 0.7826, 0.9992], ["Ge", 0.2709, 0.4904, 0.0016], ["Si", 0.4923, 0.2866, 0.9936], ["Ge", 0.7721, 0.9874, 1.0], ["Si", 0.523, 0.757, 0.9759], ["Ge", 0.7196, 0.5303, 0.9953], ["Er", 0.7273, 0.0079, 0.7628], ["O", 0.1374, 0.1201, 0.4532], ["Y", 0.7642, 0.2633, 0.9336], ["O", 0.3822, 0.7564, 0.957], ["Er", 0.8838, 0.6988, 0.8249], ["O", 0.7207, 0.0279, 0.8311], ["O", 0.1952, 0.3575, 0.6479], ["O", 0.6386, 0.6192, 0.4468], ["O", 0.5159, 0.9918, 0.8719], ["O", 0.8678, 0.9198, 0.6065], ["O", 0.5371, 0.9325, 0.6174], ["Y", 0.2763, 0.0341, 0.7425], ["O", 0.1261, 0.5861, 0.4484], ["Er", 0.7563, 0.013, 0.4976], ["O", 0.5609, 0.1203, 0.7579], ["O", 0.2732, 0.317, 0.4803], ["O", 0.1124, 0.99, 0.6234], ["Y", 0.9572, 0.5762, 0.72], ["Y", 0.3517, 0.4977, 0.5183], ["O", 0.0564, 0.679, 0.8707], ["O", 0.0607, 0.7318, 0.9583], ["Y", 0.3392, 0.9857, 0.6166], ["O", 0.698, 0.3418, 0.6905], ["O", 0.9746, 0.415, 0.4766], ["Y", 0.6994, 0.9516, 0.8963], ["O", 0.6166, 0.7246, 0.6729], ["Er", 0.7021, 0.0426, 0.6002], ["O", 0.7585, 0.4655, 0.9463], ["O", 0.8021, 0.7837, 0.8877], ["O", 0.8189, 0.5581, 0.771], ["O", 0.8392, 0.5288, 0.8619], ["O", 0.1683, 0.9254, 0.9057], ["O", 0.3006, 0.0693, 0.9514], ["O", 0.3217, 0.7879, 0.6082], ["O", 0.4147, 0.6721, 0.7935], ["O", 0.0192, 0.3781, 0.8255], ["O", 0.1569, 0.5937, 0.6773], ["O", 0.0928, 0.1749, 0.5504], ["O", 0.03, 0.6924, 0.6037], ["Er", 0.6219, 0.2795, 0.5388], ["O", 0.8635, 0.1717, 0.7743], ["O", 0.9792, 0.36, 0.5943], ["O", 0.7694, 0.2251, 0.4843], ["O", 0.364, 0.9723, 0.6858], ["Y", 0.6786, 0.6084, 0.8948], ["O", 0.6969, 0.2399, 0.6013], ["O", 0.9501, 0.1877, 0.6641], ["O", 0.0454, 0.6643, 0.7746], ["O", 0.2128, 0.8593, 0.7741], ["Y", 0.2056, 0.2989, 0.8203], ["O", 0.9737, 0.7913, 0.6862], ["O", 0.5075, 0.5221, 0.6227], ["O", 0.3623, 0.0308, 0.806], ["Er", 0.042, 0.4686, 0.8839], ["O", 0.802, 0.2581, 0.8692], ["O", 0.3062, 0.1781, 0.6029], ["O", 0.7038, 0.6992, 0.5806], ["O", 0.9327, 0.0428, 0.9032], ["Y", 0.9801, 0.8511, 0.9066], ["O", 0.2258, 0.5218, 0.9492], ["O", 0.4566, 0.9324, 0.4678], ["Y", 0.1522, 0.7703, 0.6483], ["O", 0.1161, 0.1263, 0.8429], ["Y", 0.0097, 0.2152, 0.7328], ["Er", 0.9104, 0.106, 0.8393], ["Er", 0.9193, 0.3024, 0.5297], ["Er", 0.674, 0.6087, 0.5229], ["O", 0.6437, 0.6954, 0.8287], ["O", 0.1756, 0.312, 0.8955], ["O", 0.9609, 0.281, 0.9548], ["Er", 0.3899, 0.9262, 0.9174], ["Y", 0.5633, 0.3035, 0.7341], ["O", 0.3944, 0.3007, 0.8443], ["Y", 0.8263, 0.3341, 0.6416], ["Y", 0.523, 0.152, 0.8258], ["O", 0.0678, 0.0216, 0.7222], ["O", 0.2844, 0.707, 0.4874], ["O", 0.5642, 0.5168, 0.7432], ["Y", 0.3857, 0.8358, 0.5206], ["O", 0.4196, 0.3599, 0.6894], ["O", 0.4836, 0.6621, 0.5382], ["O", 0.5755, 0.8468, 0.9386], ["Y", 0.0204, 0.9871, 0.5578], ["Er", 0.6583, 0.6854, 0.7615], ["O", 0.0302, 0.4019, 0.7185], ["O", 0.281, 0.9839, 0.5445], ["Y", 0.5132, 0.7116, 0.6075], ["Er", 0.2858, 0.1787, 0.534], ["Y", 0.1148, 0.1342, 0.9165], ["O", 0.7291, 0.0655, 0.9538], ["O", 0.4344, 0.3253, 0.5494], ["Er", 0.2375, 0.4168, 0.7144], ["O", 0.8608, 0.0951, 0.5488], ["O", 0.6164, 0.069, 0.539], ["Er", 0.2242, 0.6908, 0.9136], ["O", 0.5194, 0.4562, 0.4812], ["O", 0.3753, 0.371, 0.98], ["Y", 0.3803, 0.3668, 0.6193], ["O", 0.6148, 0.3383, 0.8018], ["O", 0.7368, 0.0009, 0.6853], ["O", 0.2446, 0.5329, 0.8658], ["O", 0.8901, 0.8787, 0.9787], ["Y", 0.5583, 0.9106, 0.6885], ["O", 0.5734, 0.8681, 0.756], ["O", 0.1137, 0.1414, 0.9893], ["O", 0.8216, 0.8208, 0.7665], ["Y", 0.2242, 0.6452, 0.8065], ["Y", 0.0196, 0.8539, 0.757], ["Y", 0.8122, 0.3882, 0.8136], ["Er", 0.3582, 0.402, 0.9055], ["Y", 0.4748, 0.8404, 0.8171], ["O", 0.7516, 0.4299, 0.5366], ["Y", 0.6171, 0.5217, 0.6777], ["O", 0.2569, 0.4838, 0.5756], ["O", 0.5129, 0.5112, 0.8811], ["O", 0.7428, 0.8019, 0.485], ["Y", 0.102, 0.5066, 0.6141], ["Y", 0.9342, 0.986, 0.668], ["O", 0.9939, 0.9009, 0.8267], ["Er", 0.1086, 0.2059, 0.6197], ["O", 0.6111, 0.6365, 0.9685], ["O", 0.3258, 0.8024, 0.8632], ["O", 0.5603, 0.2607, 0.9503], ["O", 0.9721, 0.9691, 0.4842], ["Er", 0.4746, 0.4875, 0.8129], ["O", 0.2055, 0.2269, 0.7506], ["O", 0.6317, 0.0884, 0.4426], ["O", 0.8319, 0.5422, 0.66], ["Er", 0.1923, 0.9457, 0.8366], ["O", 0.2805, 0.4635, 0.7806], ["Y", 0.8438, 0.7211, 0.6264]]}, "structure_after_r2scan": {"lattice_angstrom": [[11.106, 0.0, 0.0], [0.0, 11.106, 0.0], [0.0, 0.0, 31.941]], "sites_fractional": [["Si", 0.0316, 0.0172, 0.4425], ["Ge", 0.2288, 0.2426, 0.4351], ["Si", 0.0179, 0.4918, 0.4402], ["Ge", 0.2246, 0.7072, 0.4376], ["Si", 0.5162, 0.0042, 0.4273], ["Ge", 0.7329, 0.2233, 0.4306], ["Si", 0.5405, 0.5107, 0.438], ["Ge", 0.7303, 0.7485, 0.4346], ["Si", 0.1136, 0.3705, 0.3899], ["Ge", 0.3767, 0.1299, 0.3927], ["Si", 0.1213, 0.8681, 0.3974], ["Ge", 0.3831, 0.6127, 0.3957], ["Si", 0.6246, 0.3731, 0.3907], ["Ge", 0.89, 0.1153, 0.3932], ["Si", 0.6183, 0.8684, 0.3853], ["Ge", 0.8844, 0.6234, 0.3985], ["Si", 0.9993, 0.2456, 0.3468], ["Ge", 0.2458, 0.9968, 0.3505], ["Si", 0.001, 0.749, 0.3504], ["Ge", 0.248, 0.496, 0.3489], ["Si", 0.5001, 0.2504, 0.3476], ["Ge", 0.751, 0.9988, 0.3474], ["Si", 0.495, 0.7407, 0.3469], ["Ge", 0.7535, 0.5038, 0.3498], ["Si", 0.1223, 0.125, 0.3042], ["Ge", 0.3778, 0.375, 0.3042], ["Si", 0.1223, 0.625, 0.3042], ["Ge", 0.3778, 0.875, 0.3042], ["Si", 0.6223, 0.125, 0.3042], ["Ge", 0.8778, 0.375, 0.3042], ["Si", 0.6223, 0.625, 0.3042], ["Ge", 0.8778, 0.875, 0.3042], ["Si", 0.0027, 0.0, 0.2608], ["Ge", 0.2472, 0.25, 0.2608], ["Si", 0.0027, 0.5, 0.2608], ["Ge", 0.2472, 0.75, 0.2608], ["Si", 0.5027, 0.0, 0.2608], ["Ge", 0.7472, 0.25, 0.2608], ["Si", 0.5027, 0.5, 0.2608], ["Ge", 0.7472, 0.75, 0.2608], ["Si", 0.1223, 0.375, 0.2173], ["Ge", 0.3778, 0.125, 0.2173], ["Si", 0.1223, 0.875, 0.2173], ["Ge", 0.3778, 0.625, 0.2173], ["Si", 0.6223, 0.375, 0.2173], ["Ge", 0.8778, 0.125, 0.2173], ["Si", 0.6223, 0.875, 0.2173], ["Ge", 0.8778, 0.625, 0.2173], ["Si", 0.0027, 0.25, 0.1739], ["Ge", 0.2472, 0.0, 0.1739], ["Si", 0.0027, 0.75, 0.1739], ["Ge", 0.2472, 0.5, 0.1739], ["Si", 0.5027, 0.25, 0.1739], ["Ge", 0.7472, 0.0, 0.1739], ["Si", 0.5027, 0.75, 0.1739], ["Ge", 0.7472, 0.5, 0.1739], ["Si", 0.1223, 0.125, 0.1304], ["Ge", 0.3778, 0.375, 0.1304], ["Si", 0.1223, 0.625, 0.1304], ["Ge", 0.3778, 0.875, 0.1304], ["Si", 0.6223, 0.125, 0.1304], ["Ge", 0.8778, 0.375, 0.1304], ["Si", 0.6223, 0.625, 0.1304], ["Ge", 0.8778, 0.875, 0.1304], ["Si", 0.0022, 0.0035, 0.0877], ["Ge", 0.2466, 0.2536, 0.0872], ["Si", 0.9969, 0.5059, 0.0853], ["Ge", 0.2491, 0.7485, 0.0848], ["Si", 0.5045, 0.0004, 0.0848], ["Ge", 0.7409, 0.2554, 0.0862], ["Si", 0.4952, 0.5081, 0.0877], ["Ge", 0.7403, 0.7523, 0.0845], ["Si", 0.1194, 0.38, 0.0436], ["Ge", 0.3934, 0.1436, 0.0434], ["Si", 0.1252, 0.8838, 0.0432], ["Ge", 0.3925, 0.6389, 0.0392], ["Si", 0.6128, 0.3874, 0.0438], ["Ge", 0.875, 0.129, 0.0455], ["Si", 0.6104, 0.869, 0.0368], ["Ge", 0.8737, 0.6327, 0.0388], ["Si", 0.0095, 0.2412, 0.0036], ["Ge", 0.24, 0.042, 0.0045], ["Si", 0.9865, 0.7815, 0.0004], ["Ge", 0.2696, 0.4866, 0.0026], ["Si", 0.4897, 0.2866, 0.9949], ["Ge", 0.7672, 0.9852, 0.0013], ["Si", 0.5099, 0.7523, 0.9782], ["Ge", 0.7129, 0.5271, 0.9962], ["Er", 0.7146, 0.003, 0.766], ["O", 0.1357, 0.1165, 0.4552], ["Y", 0.7627, 0.2581, 0.9346], ["O", 0.3681, 0.7549, 0.9585], ["Er", 0.8749, 0.6967, 0.8272], ["O", 0.7089, 0.029, 0.8341], ["O", 0.1805, 0.348, 0.6513], ["O", 0.6373, 0.6179, 0.4519], ["O", 0.501, 0.9857, 0.873], ["O", 0.8511, 0.9148, 0.6078], ["O", 0.5291, 0.9261, 0.6182], ["Y", 0.2644, 0.0317, 0.7438], ["O", 0.1286, 0.5816, 0.4532], ["Er", 0.7518, 0.0161, 0.4959], ["O", 0.5519, 0.1171, 0.7613], ["O", 0.2701, 0.3092, 0.4837], ["O", 0.0975, 0.9875, 0.6233], ["Y", 0.9468, 0.5715, 0.7221], ["Y", 0.3444, 0.4845, 0.521], ["O", 0.043, 0.6747, 0.8724], ["O", 0.0541, 0.7319, 0.9589], ["Y", 0.3294, 0.9796, 0.6189], ["O", 0.688, 0.3375, 0.6925], ["O", 0.9683, 0.4169, 0.4796], ["Y", 0.6844, 0.9458, 0.8979], ["O", 0.6136, 0.7203, 0.6728], ["Er", 0.6885, 0.0327, 0.5973], ["O", 0.751, 0.4617, 0.9474], ["O", 0.7913, 0.7802, 0.8889], ["O", 0.8075, 0.5592, 0.7736], ["O", 0.8279, 0.5275, 0.8631], ["O", 0.1578, 0.926, 0.9066], ["O", 0.2953, 0.0636, 0.9526], ["O", 0.3115, 0.7809, 0.6178], ["O", 0.4, 0.6666, 0.7964], ["O", 0.0113, 0.3843, 0.8256], ["O", 0.1413, 0.5841, 0.6806], ["O", 0.0844, 0.1674, 0.5518], ["O", 0.0167, 0.6825, 0.6075], ["Er", 0.6128, 0.2686, 0.5405], ["O", 0.8569, 0.1554, 0.7755], ["O", 0.968, 0.351, 0.5954], ["O", 0.7634, 0.226, 0.4858], ["O", 0.3606, 0.9764, 0.6882], ["Y", 0.666, 0.6051, 0.8959], ["O", 0.675, 0.225, 0.6033], ["O", 0.9361, 0.183, 0.664], ["O", 0.0313, 0.665, 0.7767], ["O", 0.1994, 0.8586, 0.7765], ["Y", 0.1923, 0.295, 0.821], ["O", 0.9598, 0.7871, 0.6888], ["O", 0.4962, 0.5158, 0.6268], ["O", 0.3453, 0.0328, 0.8082], ["Er", 0.0305, 0.468, 0.8834], ["O", 0.8071, 0.2586, 0.8702], ["O", 0.2912, 0.1739, 0.6052], ["O", 0.6926, 0.6873, 0.5816], ["O", 0.9228, 0.0424, 0.9051], ["Y", 0.9694, 0.8504, 0.9072], ["O", 0.2244, 0.5238, 0.9508], ["O", 0.4604, 0.9354, 0.4665], ["Y", 0.1377, 0.7613, 0.6518], ["O", 0.1017, 0.1234, 0.8442], ["Y", 0.9962, 0.2082, 0.7326], ["Er", 0.8985, 0.0998, 0.841], ["Er", 0.9098, 0.2993, 0.5306], ["Er", 0.66, 0.5925, 0.5259], ["O", 0.6288, 0.6928, 0.831], ["O", 0.1613, 0.3133, 0.8962], ["O", 0.9542, 0.2766, 0.9581], ["Er", 0.3763, 0.9189, 0.9181], ["Y", 0.5525, 0.2997, 0.7365], ["O", 0.3806, 0.302, 0.8459], ["Y", 0.8083, 0.3265, 0.6407], ["Y", 0.5086, 0.1492, 0.8281], ["O", 0.0588, 0.016, 0.722], ["O", 0.2769, 0.7245, 0.4891], ["O", 0.5561, 0.5154, 0.7467], ["Y", 0.3984, 0.8395, 0.519], ["O", 0.4055, 0.3551, 0.6932], ["O", 0.4747, 0.6527, 0.5405], ["O", 0.5612, 0.8414, 0.9398], ["Y", 0.0019, 0.9841, 0.559], ["Er", 0.6507, 0.6832, 0.7658], ["O", 0.0183, 0.3971, 0.7237], ["O", 0.2979, 0.9829, 0.5471], ["Y", 0.5007, 0.7033, 0.6095], ["Er", 0.277, 0.1727, 0.5373], ["Y", 0.1033, 0.133, 0.9174], ["O", 0.7219, 0.0592, 0.9549], ["O", 0.4283, 0.3176, 0.5523], ["Er", 0.2226, 0.4082, 0.7171], ["O", 0.8472, 0.096, 0.5504], ["O", 0.6096, 0.0624, 0.5375], ["Er", 0.2105, 0.6885, 0.9148], ["O", 0.517, 0.4534, 0.4841], ["O", 0.3739, 0.3701, 0.9795], ["Y", 0.3691, 0.3591, 0.6229], ["O", 0.6035, 0.3355, 0.8044], ["O", 0.7302, 0.9916, 0.6925], ["O", 0.2297, 0.5331, 0.8683], ["O", 0.8848, 0.877, 0.9805], ["Y", 0.5513, 0.9052, 0.6901], ["O", 0.563, 0.8622, 0.7579], ["O", 0.1095, 0.1373, 0.9909], ["O", 0.809, 0.819, 0.7721], ["Y", 0.2101, 0.6404, 0.8082], ["Y", 0.005, 0.8535, 0.7594], ["Y", 0.803, 0.388, 0.8152], ["Er", 0.3418, 0.4054, 0.9055], ["Y", 0.4586, 0.836, 0.8181], ["O", 0.741, 0.4177, 0.5421], ["Y", 0.6093, 0.5198, 0.6812], ["O", 0.2474, 0.4728, 0.5784], ["O", 0.4983, 0.5092, 0.8817], ["O", 0.7364, 0.8133, 0.4854], ["Y", 0.0902, 0.4976, 0.6165], ["Y", 0.9204, 0.9807, 0.669], ["O", 0.9842, 0.8976, 0.8303], ["Er", 0.0952, 0.2003, 0.6203], ["O", 0.6032, 0.6335, 0.9705], ["O", 0.3101, 0.7998, 0.865], ["O", 0.5632, 0.2556, 0.9533], ["O", 0.9629, 0.975, 0.4851], ["Er", 0.4616, 0.4833, 0.814], ["O", 0.1917, 0.2234, 0.7514], ["O", 0.6321, 0.0899, 0.4426], ["O", 0.8212, 0.5349, 0.6618], ["Er", 0.1799, 0.9448, 0.8382], ["O", 0.27, 0.459, 0.7823], ["Y", 0.8282, 0.7136, 0.6286]]}, "definitions": "The barrier for holes is the channel's valence edge less the insulator's, and that for electrons is the insulator's conduction edge less the channel's. By our own rule, the glass's valence edge passes over one filled level for every 20 anions, which in oxides usually puts it 0.2 to 0.7 eV under the highest, and with nitrogen can put it further. Its conduction edge passes over up to as many empty levels that are spread over fewer than ten atoms.", "run_times": ["r²SCAN and HSE06 on the channel's crystal in our DFT code (8 atoms): 40 s on 16 vCPUs (AMD EPYC).", "melt, quench and vibrations of the glass with PET-MAD, 6 runs (100 atoms): 2,174 to 2,250 s each on 4 vCPUs (AMD EPYC).", "r²SCAN relaxation of the glass in our DFT code, 6 runs (100 atoms): 109 to 441 s each on 16 vCPUs (AMD EPYC, Intel Xeon).", "levels of the glass in our DFT code, once with HSE06 and twice with dielectric-dependent PBE0, 6 runs (100 atoms): 219 to 550 s each on 16 vCPUs (AMD EPYC, Intel Xeon).", "melt and quench of the insulator on the channel with PET-MAD, 10 runs (219 atoms): 588 to 1,283 s each on 16 vCPUs (AMD EPYC, Intel Xeon).", "r²SCAN relaxation of the stack in our DFT code, 10 runs (219 atoms): 233 to 487 s each on 16 vCPUs (AMD EPYC, Intel Xeon)."]}